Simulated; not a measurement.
{"formula": "HfNb8", "space_group": "C2/m", "property": "surface energy and work function", "of": {"face": "(2 0 3)", "termination": "HfNb8, with HfNb8 at 2.35 Å beneath it as cut"}, "method": {"name": "r²SCAN on a slab", "program": "dft", "known_error": "In our r²SCAN tests, work functions were 0.2 eV too low on average and up to 0.7 (37 faces of 16 crystals), and five elements' mean surface energies within 21% of measurement; compounds' are untested."}, "notes": ["The surface stress is rough: in our test on one face of a metal, it went from 0.8 to 1.9 N/m with the mesh and the thickness.", "The cut breaks 39.7 Nb–Nb (2.82 to 3.51 Å) and 11.3 Hf–Nb (2.97 to 3.32 Å) bonds per nm², for the two new faces together.", "The slab is bare and stoichiometric. A learned potential (PET-OMat) chose its cut and starting positions, from which r²SCAN relaxed it. A reconstruction may have been missed, and no other thickness was tried.", "The values leave out spin–orbit coupling."], "structure": {"cell": {"a": 10.522, "b": 3.324, "c": 10.025, "beta": 108.67}, "sites": [["Hf", "2a", 0, 0, 0], ["Nb", "4i", 0.002, 0, 0.3317], ["Nb", "4i", 0.325, 0, 0.1159], ["Nb", "4i", 0.3273, 0, 0.7663], ["Nb", "4i", 0.3372, 0, 0.4469]], "relaxed_in": "r²SCAN", "starting_structure": "a guess, made by putting other elements into another crystal's structure, and relaxing or resizing it with learned potentials", "slab": {"atoms": 45, "thickness_A": 11.8, "surface_cell": {"a": 3.32, "b": 21.3, "gamma": 85.5}}}, "values": {"surface_energy_J_per_m2": 2.17, "work_function_eV": 4.54, "tensile_surface_stress_averaged_over_directions_N_per_m": 2.4, "outer_atoms_move_out_from_slab_middle_A": {"Nb": {"least": -0.22, "greatest": -0.03}, "Hf": 0.04}}, "ground_state": {"method": "r²SCAN", "program": "dft", "energy_above_hull_meV_per_atom": 20, "magnetic_order": "none"}, "run_times": {"this_property": ["The learned potential PET-OMat, first guess at the structure, which DFT may not use (9 atoms): 11 s on 4 vCPUs (AMD EPYC).", "The learned potential PET-OMat, screening and relaxations of candidate slabs, 3 runs (at most 112 atoms): from 29 s (1 face) to 4.0 min (19 faces) on 16 vCPUs (AMD EPYC), summing to 5.3 min.", "r²SCAN relaxation in a fixed cell, 3 runs (45 atoms, cell with vacuum): from 2.0 min (22 k-points, 6 steps) to 2.7 min (21 k-points, 7 steps) on 16 vCPUs (Intel Xeon), summing to 7.4 min.", "r²SCAN single point, 6 runs: from 58 s (9 atoms, 1,400 k-points) to 2.1 min (9 atoms, 1,428 k-points) on 16 vCPUs, summing to 9.0 min.", "Together these used 5.8 vCPU-hours.", "These runs were for 3 cuts of its faces together."]}}